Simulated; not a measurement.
{"formula": "Sr2CdSbP", "space_group": "Cmc2_1", "property": "band gap", "method": {"name": "HSE06, without phonons or spin–orbit coupling, but for the values that name the coupling", "program": "dft", "known_error": "In our tests on 150 semiconductors to which it gave 1 to 4 eV, HSE06 missed the measured gap by 0.3 eV on average, and was up to about 1 eV too narrow in ionic ones."}, "notes": ["The change that spin–orbit coupling makes to the gap is from HSE06 made self-consistent with it.", "In our tests on 16 gaps under 4 eV, HSE06 with the coupling was 0.2 eV narrower than measured on average, and it can be 1 eV narrower in an ionic crystal."], "structure": {"cell": {"a": 4.505, "b": 16.752, "c": 7.942}, "sites": [["Sr", "4a", 0, 0.0383, 0], ["Sr", "4a", 0, 0.219, 0.3808], ["Cd", "4a", 0, 0.4036, 0.1648], ["Sb", "4a", 0, 0.4273, 0.795], ["P", "4a", 0, 0.171, 0.7504]], "relaxed_in": "r²SCAN+rVV10", "starting_structure": "a calculated one, made by putting other elements into a structure from the Materials Project or the Crystallography Open Database and relaxing it with the learned potential PET-OMat"}, "values": {"band_gap_eV": 1.03, "gap_type": "direct", "valence_top_at": "Γ", "conduction_bottom_at": "Γ", "least_direct_gap_eV": 1.03, "band_gap_with_spin_orbit_eV": 0.96, "least_direct_gap_with_spin_orbit_eV": 0.96}, "ground_state": {"method": "r²SCAN+rVV10", "program": "dft", "energy_above_hull_meV_per_atom": 3, "band_gap_eV": 0.76, "band_gap_with_spin_orbit_eV": 0.72, "magnetic_order": "none"}, "run_times": {"this_property": ["HSE06 single point, 2 runs (10 atoms): 15 s (48 k-points) and 17 s (36 k-points) on 16 vCPUs (AMD EPYC).", "HSE06+SOC single point (10 atoms, 36 k-points): 4.1 min on 16 vCPUs (Intel Xeon).", "Together these used 74 vCPU-minutes."]}}